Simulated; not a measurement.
{"formula": "Y2Ru2Sn2C", "space_group": "C2/m", "property": "electric field gradients and quadrupole couplings", "method": {"name": "r²SCAN", "program": "dft", "known_error": "In our tests on 74 crystals, 83 quadrupole couplings of various elements lay typically 10% from the measured ones, and within 25% four times in five, though small ones can be far off."}, "notes": ["The gradients are for atoms at rest. Vzz is the tensor's principal value of largest size. A coupling is the size of eQVzz/h, for the isotope's tabulated quadrupole moment Q (Stone, IAEA, INDC(NDS)-0833, 2021).", "Spin–orbit coupling is left out, which can move the gradients at and beside Sn. In our tests it moved some heavy elements' by next to nothing, and Bi's in Bi₂Se₃ by over half."], "caution": "Some of these results are doubtful; see the notes after them.", "structure": {"cell": {"a": 11.413, "b": 4.203, "c": 7.266, "beta": 126.53}, "sites": [["Y", "4i", 0.4523, 0, 0.7305], ["Ru", "4i", 0.1858, 0, 0.0756], ["Sn", "4i", 0.1607, 0, 0.6871], ["C", "2a", 0, 0, 0]], "relaxed_in": "r²SCAN", "starting_structure": "a calculated one from the Alexandria database"}, "values": {"sites": {"Y": {"Vzz_1e21_V_per_m2": 4.0, "asymmetry": 0.1}, "Ru": {"Vzz_1e21_V_per_m2": 3.2, "asymmetry": 0.56, "Vzz_axis": "at 83° to its shortest bond (to C)", "isotope": "101Ru", "quadrupole_coupling_size_MHz": 35.6, "highest_NQR_line_MHz": 10.1}, "Sn": {"Vzz_1e21_V_per_m2": 14.1, "asymmetry": 0.22}, "C": {"Vzz_1e21_V_per_m2": -3.71, "asymmetry": 0.25}}}, "ground_state": {"method": "r²SCAN", "program": "dft", "energy_above_hull_meV_per_atom": 0, "magnetic_order": "none"}, "notes_on_the_results": {"notes": ["By Löwdin's projections, Ru's d orbitals hold 7.37 electrons, and dxy + dx²−y² − (dxz + dyz)/2 − dz² is −0.14, with z along the axis of Vzz. These counts move charge from anions to cations, so they compare only between sites with like neighbours, and to about 0.03 electron. A positive imbalance makes Vzz more positive, but uneven p orbitals, which aren't counted, often outweigh it.", "At Y, Sn and C, a coarser mesh of k-points may change the gradient by up to a quarter, or by 0.04 × 10²¹ V/m² where it is small."]}, "run_times": {"this_property": ["r²SCAN single point with electric field gradients, 2 runs (7 atoms): 16 s (1,350 k-points) and 28 s (2,880 k-points) on 16 vCPUs (AMD EPYC).", "r²SCAN single point (7 atoms, 672 k-points): 12 s on 16 vCPUs (AMD EPYC).", "Together these used 15 vCPU-minutes."]}}